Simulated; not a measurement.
{"formula": "AgNiCo4S8", "space_group": "F-43m", "property": "relaxed structure and formation energy", "method": {"name": "r²SCAN", "program": "dft", "known_error": "On magnetic metals in our tests, it missed measured formation enthalpies by 0.08 eV per atom and volumes by 2% on average. Its competing phases and elements may have used any of our builds. Put on one zero, their energies agreed within 0.13 meV per atom in nine of ten, but about one magnetic run in fifty ended in another state."}, "notes": ["A learned potential took the relaxation's first steps, and DFT finished it. No distortion of lower symmetry was looked for, except any that an order of spins or orbitals brings, so the crystal may be unstable against one.", "The hull is built from a list of measured and predicted phases of these elements, in the same method. Most of those were relaxed by a learned potential and then loosely by DFT, which in a few left the potential's cell as it was.", "In our tests the cohesive energies of 22 transition metals missed by 0.4 eV per atom on average, and a compound carries its elements' errors in proportion.", "The states at the Fermi level are averaged over about 0.1 eV.", "A label such as S1 counts that element's sites, in the structure's order.", "Our list of phases has no other structure of this formula, so none was compared.", "Without a U, r²SCAN can turn an insulating sulfide or selenide with moments into a metal, as r²SCAN did GaV₄S₈ in our tests, though most such metals had no gap in HSE06 either.", "r²SCAN can give a metal moments that are too large, or that the real one lacks, and can choose the wrong order."], "values": {"formation_energy_eV_per_atom": -0.455, "energy_above_hull_meV_per_atom": 29, "cohesive_energy_eV_per_atom": 4.03, "band_gap_eV": 0.0, "states_at_fermi_level_per_eV_per_atom": 0.35, "unenhanced_sommerfeld_coefficient_mJ_per_K2_per_mol_of_atoms": 0.81, "density_g_per_cm3": 5.02, "volume_Å3_per_atom": 15.57, "magnetic_order": "antiferromagnetic", "kind_of_order_is_decided_in_this_method": true, "net_moment_μB_per_formula_unit": 0.0, "dimensions_of_bonding": 3, "is_polar": false, "nearest_neighbours_Å": {"Co–S": 2.22, "Ni–S": 2.24, "Ag–S": 2.37}, "neighbours": {"Ag": "4 S at 2.37 Å [AgS₄ tetrahedron]", "Ni": "4 S at 2.24 Å [NiS₄ tetrahedron]", "Co": "6 S (3 at 2.22 and 3 at 2.30 Å) [CoS₆ octahedron, angles 81 to 97°]", "S1": "1 Ni at 2.24 Å and 3 Co at 2.30 Å", "S2": "3 Co at 2.22 Å and 1 Ag at 2.37 Å"}, "shortest_distances_of_other_pairs_Å": {"Co–Co": 3.35, "Ag–Co": 3.96, "Ni–Co": 3.96}, "lowest_mixture_of_other_formulas": [{"formula": "NiCo2S4", "space_group": "Fd-3m", "share_of_atoms": 0.5, "formation_energy_eV_per_atom": -0.539, "structure_is_from": "the Materials Project"}, {"formula": "AgCoS2", "space_group": "R-3m", "share_of_atoms": 0.286, "formation_energy_eV_per_atom": -0.405, "structure_is_from": "OQMD"}, {"formula": "CoS2", "space_group": "Pa-3", "share_of_atoms": 0.214, "formation_energy_eV_per_atom": -0.46, "structure_is_from": "the Materials Project"}], "energy_above_that_mixture_meV_per_atom": 29}, "structure": {"cell": {"a": 9.554}, "sites": [["Ag", "4a", 0, 0, 0], ["Ni", "4c", 0.25, 0.25, 0.25], ["Co", "16e", 0.6261, 0.6261, 0.6261], ["S", "16e", 0.3856, 0.3856, 0.3856], ["S", "16e", 0.8567, 0.8567, 0.8567]], "relaxed_in": "r²SCAN", "before_relaxation": {"source": "a calculated one, made by putting other elements into a structure from the Materials Project or the Crystallography Open Database and relaxing it with the learned potential PET-OMat", "space_group": "F-43m", "cell": {"a": 9.553}, "sites": [["Ag", "4a", 0, 0, 0], ["Ni", "4c", 0.25, 0.25, 0.25], ["Co", "16e", 0.6248, 0.6248, 0.6248], ["S", "16e", 0.3848, 0.3848, 0.3848], ["S", "16e", 0.8561, 0.8561, 0.8561]]}}, "notes_on_the_results": {"notes": ["Through its 4 S, Ag shares corners with 12 Co. Through its 4 S, Ni shares corners with 12 Co. Through its 6 S, Co shares edges with 6 Co, and corners with 3 Ag and 3 Ni.", "The formation energy is relative to fcc Ag, ferromagnetic fcc Ni, ferromagnetic fcc Co (lower in r²SCAN than its usual form) and orthorhombic S₈."]}, "run_times": {"relaxation_and_ground_state": ["The learned potential PET-OMat, first guess at the structure, which DFT may not use (14 atoms): 10 s on 4 vCPUs (AMD EPYC).", "r²SCAN single point, 14 runs (14 atoms): from 10 s (6×6×6 k-mesh, light settings) to 32 s (432 k-points, spin-polarised) on 4 vCPUs (AMD EPYC), summing to 5.3 min.", "r²SCAN single point, 17 runs (spin-polarised): from 13 s (14 atoms, 5×5×5 k-mesh, light settings) to 85 s (28 atoms, 108 k-points, light settings) on 16 vCPUs (AMD EPYC), summing to 8.8 min.", "r²SCAN relaxation, 2 runs (spin-polarised, 5 steps): 16 s (14 atoms, 6×6×6 k-mesh) and 42 s (28 atoms, 108 k-points) on 16 vCPUs (AMD EPYC).", "r²SCAN single point with band energies (28 atoms, 256 k-points, bands at 68 k-points, spin-polarised): 97 s on 16 vCPUs (AMD EPYC).", "Together these used 3.4 vCPU-hours."]}}